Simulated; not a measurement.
{"property": "hyperfine couplings of a paramagnetic defect, as ESR and ENDOR would see them", "host": "rutile TiO₂", "formula": "TiO2", "defect": "a vacancy of Ti", "symbol": "v_Ti", "charge": 0, "spin_S": "1", "method": "Every coupling is calculated by DFT, and not measured, in the plane-wave PAW program VASP 6.6.1 (a patched build), with the tensors as in Szász, Hornos, Marsman and Gali (Phys. Rev. B 88, 075202). Each is under its method's name: the screened hybrid HSE06; DD-PBE0, an unscreened hybrid with a share of 1/ε∞ = 0.143 of exact exchange (with ε∞ from r²SCAN in our DFT code); the meta-GGA r²SCAN; or the GGA PBEsol. With less exact exchange a trapped carrier tends to spread further. The cell has 144 sites, on r²SCAN's lattice from our DFT code, with the Γ point alone, a cutoff of 400 eV and the PAW files O and Ti_sv. The starting structure and the spin came from an earlier search over sites, shapes and spins, in r²SCAN and HSE06 in our DFT code. HSE06 relaxed it at that spin, aiming at forces under 0.05 eV/Å. Each method was then made self-consistent at that one structure and spin, from HSE06's orbitals. The contact term includes VASP's perturbative term for the core's polarisation at O and Ti, which VASP finds with a GGA's potential in every method. The calculation is scalar-relativistic, with no spin–orbit coupling, and so has no g shift and no orbital term. It has no vibrations either. Nuclear spins, moments and abundances are from EasySpin's table, after Stone (IAEA INDC(NDS)-0658 and 0650).", "lab_check": "For nuclei other than transition-metal guests' own, the method passed its check against 73 measured couplings of 45 centres: HSE06's median error in a coupling's size was 7%, with 65 within 30%. DD-PBE0's was 7%, r²SCAN's 10% and PBEsol's 19%. HSE06's median error in 16 measured quadrupole couplings' sizes was 8%, and 58 of 71 centres had the point group of their source's model. Signs weren't checked, and many of the measured values were read from abstracts or from others' tables. Another 8 measured centres have no finished calculation.", "known_error": "In tests in HSE06 on a few centres, the largest coupling of the atom with the most spin changed by up to 7% in a cell twice as large (5 centres, in SiC, AlN, Si₃N₄ and HfO₂), by up to 3% with a higher cutoff and finer grids (9 centres), and by under 1% when relaxed further (10). In the first two of those tests, weaker couplings changed by up to 11% and 6%. All of those were at the Γ point. For five more centres in smaller cells of InGaZnO₄, In₂O₃ and ZnO, three of them at a mean-value point, the higher cutoff and finer grids changed none by over 4%. In narrower gaps the spin reaches further, and the errors are larger: for Se⁺ in Si, in PBEsol, 512 sites on a mesh changed the nearest Si's coupling by about 20%, and a weaker one by over a factor of two. Each PAW file was tested on a few small radicals or free ions, against all-electron X2C in PySCF in the same functional, with the coupling's operator by our own code. Each isotope below has VASP's error in a for the worst test with s-like spin, and for the worst with pure p or d spin, whose a comes from polarisation alone, where there was such a test. Those errors are percentages of the all-electron HSE06 value, and a positive one lies on the side away from zero. With p or d spin, much of r²SCAN's and PBEsol's difference from HSE06 in a is this error in the core's treatment, so b and the atoms' spins compare the functionals more fairly. The field gradients weren't tested in that way. Quadrupole couplings of B, Zn, Ga, Ge and In may be somewhat off. Searching 61 defects again, with three times the random moves, found a lower state at 7 of their 183 stable charges (4%).", "definitions": "Couplings are for H = S·A·I, with the state's whole spin S, and include the sign of the isotope's magnetic moment. The isotropic part a is the contact term. The axial part b is half of the dipolar principal value of largest size, so an axial tensor has a + 2b along its axis and a − b across it. At g = 2, 28.0 MHz splits a line by 1 mT. Vzz is the electric field gradient's principal value of largest size, and η is |Vxx − Vyy|/|Vzz|. In the methods other than HSE06, b and Vzz are from the principal values whose axes lie nearest to HSE06's. An atom's spin is the net spin, in electrons, of all the space that is nearer to it than to any other atom, so a vacancy's is shared among its neighbours. The parts by angular momentum are those within its PAW sphere, which misses much of a diffuse orbital and can take in some of a neighbour's. Places are in Å from the defect's middle. They and the axes are in the Cartesian frame of the primitive cell below. A small v is a vacancy.", "notes": ["The search left doubts about this state, such as whether the rearranged host holds its carrier as much as the defect does, or whether it's the lowest."], "structure_in_HSE06": {"in_words": "One O lies between the sites, with 1 O at 1.21 Å. A 6-fold site of Ti is empty, 1.11 Å from the O. A 3-fold site of O is empty, 1.26 Å from the O. The two empty sites are 1.95 Å apart. Of the host's other atoms, these have drawn apart: Ti–O from 1.95 to 2.61 Å. A host's atom between the sites, with an empty site beside it, has sometimes just swung aside, with its bonds whole.", "atoms_as_element_x_y_z_spin": ["O -0.34 0.26 0.13 1.05", "O -0.56 1.38 0.53 0.84", "O 2.05 -1.13 0.67 0.00", "O 1.54 1.28 2.30 0.01", "O 1.62 1.27 -1.04 0.01", "O -0.37 -0.68 2.39 0.02", "Ti 0.79 0.52 -2.45 0.00", "Ti -1.90 -2.20 -0.79 0.00", "O -2.56 -1.10 0.65 0.02", "O -2.50 -1.05 -2.22 0.00", "O -0.75 -2.82 -2.23 0.00", "O 1.95 -1.07 -2.28 0.00", "O -0.77 -2.84 0.63 0.00"]}, "spin_on_all_atoms_by_element": {"HSE06": {"O": 2.0, "Ti": 0.0}, "DD-PBE0": {"O": 1.99, "Ti": 0.01}, "r²SCAN": {"O": 1.99, "Ti": 0.01}, "PBEsol": {"O": 1.98, "Ti": 0.02}}, "isotopes": {"¹⁷O": {"I": "5/2", "γ/2π_MHz/T": -5.774, "Q_barn": -0.0256, "natural_abundance_percent": 0.038, "tests_on_radicals": {"with s-like spin": {"all_electron_a_in_HSE06_MHz": -275, "VASP's_error_percent": {"HSE06": 3, "r²SCAN": 15, "PBEsol": 6}}, "with pure p spin": {"all_electron_a_in_HSE06_MHz": -58.8, "VASP's_error_percent": {"HSE06": 5, "r²SCAN": 69, "PBEsol": 19}}, "VASP's_error_in_b_in_HSE06_percent": 2}}, "⁴⁷Ti": {"I": "5/2", "γ/2π_MHz/T": -2.404, "Q_barn": 0.302, "natural_abundance_percent": 7.44, "tests_on_radicals": {"with pure d spin": {"all_electron_a_in_HSE06_MHz": 54.8, "VASP's_error_percent": {"HSE06": 21, "r²SCAN": -7}}, "with s-like spin": {"all_electron_a_in_HSE06_MHz": -40.1, "VASP's_error_percent": {"HSE06": -18, "r²SCAN": 28, "PBEsol": -20}}, "VASP's_error_in_b_in_HSE06_percent": 6}}}, "about_the_shells": "No symmetry was imposed on the runs. The approximate point group has those of the crystal's operations that keep the nearby atoms within 0.07 Å (0.2 Å in a flexible network, if its bonds match), and the main spins and their couplings within 15%, in HSE06 or on a mesh if one was run. Spins and tensors are averaged over it, since the supercell and its k-point often have less symmetry than the defect. Where they split like nuclei by more than that, the group found is too low. A shell is the nuclei of one element that lie about as far from the defect's middle and whose principal values match within about 5% of the largest, by symmetry or by chance. Its values are their mean, and its place, neighbours and axis are those of one of them. Only the defect's own atoms, those with the most spin and the most strongly coupled are given, and none that lies nearly as close to the defect's image in the next cell. The values are for one frozen structure, whose spin can be gathered on fewer atoms than ESR finds. A real centre that hops or tunnels between like distortions shows their average, and one on another of the host's sites may differ.", "approximate_point_group": "C1", "shells": [{"nucleus": "¹⁷O", "count": 1, "role": "the defect's own and the one with the most spin in HSE06", "place_Å": "-0.34 0.26 0.13", "neighbours": "1 O at 1.21 Å", "spin_on_each_atom": {"HSE06": 1.051, "DD-PBE0": 1.028, "r²SCAN": 1.023, "PBEsol": 0.982}, "spin_in_its_sphere_in_HSE06": {"s": 0.016, "p": 0.885}, "isotropic_a_MHz": {"HSE06": -43.8, "DD-PBE0": -32.0, "r²SCAN": -62.5, "PBEsol": -18.2}, "core's_part_of_a_in_HSE06_MHz": 81.3, "axial_b_MHz": {"HSE06": 50.0, "DD-PBE0": 48.4, "r²SCAN": 48.7, "PBEsol": 45.0}, "principal_values_in_HSE06_MHz": [-95.4, -92.1, 56.2], "axis_of_b_in_HSE06": "-0.19 0.91 0.36", "quadrupole_coupling_eQVzz/h_MHz": {"HSE06": -8.34, "DD-PBE0": -8.52, "r²SCAN": -8.78, "PBEsol": -8.69}, "η_in_HSE06": 0.19}, {"nucleus": "¹⁷O", "count": 1, "place_Å": "-0.56 1.38 0.53", "from_the_nearest_atom_with_the_most_spin_Å": 1.21, "neighbours": "1 O at 1.21 Å and 2 Ti at 2.41 to 2.61 Å", "spin_on_each_atom": {"HSE06": 0.835, "DD-PBE0": 0.828, "r²SCAN": 0.818, "PBEsol": 0.8}, "spin_in_its_sphere_in_HSE06": {"s": 0.013, "p": 0.678}, "isotropic_a_MHz": {"HSE06": -36.1, "DD-PBE0": -26.3, "r²SCAN": -50.1, "PBEsol": -14.4}, "core's_part_of_a_in_HSE06_MHz": 62.7, "axial_b_MHz": {"HSE06": 39.0, "DD-PBE0": 38.0, "r²SCAN": 38.2, "PBEsol": 35.6}, "principal_values_in_HSE06_MHz": [-81.6, -68.7, 41.9], "axis_of_b_in_HSE06": "-0.20 0.92 0.34", "quadrupole_coupling_eQVzz/h_MHz": {"HSE06": -9.82, "DD-PBE0": -9.76, "r²SCAN": -10.0, "PBEsol": -9.58}, "η_in_HSE06": 0.11}, {"nucleus": "¹⁷O", "count": 1, "place_Å": "-0.37 -0.68 2.39", "from_the_nearest_atom_with_the_most_spin_Å": 2.45, "neighbours": "2 Ti at 1.79 to 1.81 Å", "spin_on_each_atom": {"HSE06": 0.023, "DD-PBE0": 0.028, "r²SCAN": 0.032, "PBEsol": 0.037}, "spin_in_its_sphere_in_HSE06": {"s": 0.001, "p": 0.02}, "isotropic_a_MHz": {"HSE06": -2.81, "DD-PBE0": -2.91, "r²SCAN": -3.93, "PBEsol": -2.97}, "core's_part_of_a_in_HSE06_MHz": 1.62, "axial_b_MHz": {"HSE06": -2.22, "DD-PBE0": -2.55, "r²SCAN": -2.89, "PBEsol": -3.12}, "principal_values_in_HSE06_MHz": [-7.25, -0.74, -0.44], "axis_of_b_in_HSE06": "-0.15 -0.18 0.97", "quadrupole_coupling_eQVzz/h_MHz": {"HSE06": -0.65, "DD-PBE0": -0.41, "r²SCAN": -0.37, "PBEsol": 0.35}, "η_in_HSE06": 0.43}, {"nucleus": "¹⁷O", "count": 1, "place_Å": "-2.56 -1.10 0.65", "from_the_nearest_atom_with_the_most_spin_Å": 2.65, "neighbours": "3 Ti at 1.93 to 2.05 Å", "spin_on_each_atom": {"HSE06": 0.018, "DD-PBE0": 0.022, "r²SCAN": 0.025, "PBEsol": 0.029}, "spin_in_its_sphere_in_HSE06": {"s": 0.001, "p": 0.016}, "isotropic_a_MHz": {"HSE06": -2.39, "DD-PBE0": -2.38, "r²SCAN": -3.24, "PBEsol": -2.41}, "core's_part_of_a_in_HSE06_MHz": 1.37, "axial_b_MHz": {"HSE06": -1.91, "DD-PBE0": -2.16, "r²SCAN": -2.38, "PBEsol": -2.59}, "principal_values_in_HSE06_MHz": [-6.21, -0.52, -0.43], "axis_of_b_in_HSE06": "0.81 0.55 -0.20", "quadrupole_coupling_eQVzz/h_MHz": {"HSE06": 1.73, "DD-PBE0": 1.53, "r²SCAN": 1.41, "PBEsol": 1.22}, "η_in_HSE06": 0.73}, {"nucleus": "¹⁷O", "count": 1, "place_Å": "1.62 1.27 -1.04", "from_the_nearest_atom_with_the_most_spin_Å": 2.49, "neighbours": "2 Ti at 1.80 Å", "spin_on_each_atom": {"HSE06": 0.013, "DD-PBE0": 0.015, "r²SCAN": 0.017, "PBEsol": 0.019}, "spin_in_its_sphere_in_HSE06": {"p": 0.011}, "isotropic_a_MHz": {"HSE06": -0.68, "DD-PBE0": -0.87, "r²SCAN": -1.35, "PBEsol": -1.05}, "core's_part_of_a_in_HSE06_MHz": 0.92, "axial_b_MHz": {"HSE06": -1.32, "DD-PBE0": -1.44, "r²SCAN": -1.54, "PBEsol": -1.6}, "principal_values_in_HSE06_MHz": [-3.33, 0.93, 0.36], "axis_of_b_in_HSE06": "0.62 0.62 -0.47", "quadrupole_coupling_eQVzz/h_MHz": {"HSE06": -1.04, "DD-PBE0": -0.94, "r²SCAN": -0.9, "PBEsol": -0.8}, "η_in_HSE06": 0.45}, {"nucleus": "⁴⁷Ti", "count": 1, "place_Å": "-1.82 2.78 -0.97", "from_the_nearest_atom_with_the_most_spin_Å": 3.12, "neighbours": "6 O at 1.75 to 2.41 Å", "spin_on_each_atom": {"HSE06": 0.007, "DD-PBE0": 0.008, "r²SCAN": 0.008, "PBEsol": 0.012}, "spin_in_its_sphere_in_HSE06": {"p": 0.003, "d": 0.001}, "isotropic_a_MHz": {"HSE06": -0.37, "DD-PBE0": -0.36, "r²SCAN": -0.18, "PBEsol": -0.43}, "core's_part_of_a_in_HSE06_MHz": 0.07, "axial_b_MHz": {"HSE06": -0.65, "DD-PBE0": -0.69, "r²SCAN": -0.69, "PBEsol": -0.74}, "principal_values_in_HSE06_MHz": [-1.68, 0.3, 0.25], "axis_of_b_in_HSE06": "0.49 -0.60 0.64", "quadrupole_coupling_eQVzz/h_MHz": {"HSE06": 46.5, "DD-PBE0": 45.2, "r²SCAN": 45.9, "PBEsol": 42.2}, "η_in_HSE06": 0.7}, {"nucleus": "⁴⁷Ti", "count": 1, "place_Å": "2.86 2.55 -0.79", "from_the_nearest_atom_with_the_most_spin_Å": 4.04, "neighbours": "6 O at 1.80 to 2.06 Å", "spin_on_each_atom": {"HSE06": 0.0, "DD-PBE0": 0.001, "r²SCAN": 0.001, "PBEsol": 0.002}, "isotropic_a_MHz": {"HSE06": -0.34, "DD-PBE0": -0.37, "r²SCAN": -0.47, "PBEsol": -0.39}, "core's_part_of_a_in_HSE06_MHz": 0.01, "axial_b_MHz": {"HSE06": -0.1, "DD-PBE0": -0.11, "r²SCAN": -0.12, "PBEsol": -0.13}, "principal_values_in_HSE06_MHz": [-0.55, -0.24, -0.23], "axis_of_b_in_HSE06": "0.82 0.58 -0.01", "quadrupole_coupling_eQVzz/h_MHz": {"HSE06": -23.4, "DD-PBE0": -23.5, "r²SCAN": -23.0, "PBEsol": -23.6}, "η_in_HSE06": 0.93}], "zero_field_splitting": {"about": "It's for H = D(Sz² − S(S+1)/3) + E(Sx² − Sy²), and has only the electrons' magnetic dipole interaction, in one spin-polarised determinant. That leaves out spin–orbit coupling, which matters beside heavier atoms, or where two spins share one atom or a diatomic. It isn't corrected for spin contamination, which can change it by tens of per cent. A D or an E under about 150 MHz can be wholly the supercell's, and where E is near D/3, D's sign means little. Unless symmetry makes it zero, a small E beside a large D is rough, and is given only as a bound. It missed its check against 8 measured centres in diamond, SiC and h-BN: HSE06's median error in D's size was 42%, with 6 too large, and PBEsol's was 23%.", "D_MHz": {"HSE06": 56217, "DD-PBE0": 52784, "r²SCAN": 54323, "PBEsol": 45802}, "size_of_E_MHz": {"HSE06": "under 860", "DD-PBE0": "under 810", "r²SCAN": "under 840", "PBEsol": "under 720"}, "axis_in_HSE06": "-0.19 0.92 0.35"}, "agreement_between_methods": {"about": "Each is against HSE06. The overlap is 1 − Σ|s − s′|/Σ(|s| + |s′|) over all atoms, and is 1 where their spins are the same. The counts and the mean are over the shells above that have a principal value of 5 MHz or more in HSE06, and the mean is of the changes' sizes, in the principal value whose axis lies nearest to that of HSE06's largest.", "DD-PBE0": {"overlap_of_the_atoms'_spins": 0.98, "shells_with_the_same_sign_of_a": "4 of 4", "same_strongest_shell": true, "mean_change_in_the_largest_principal_value_percent": 12}, "r²SCAN": {"overlap_of_the_atoms'_spins": 0.98, "shells_with_the_same_sign_of_a": "4 of 4", "same_strongest_shell": true, "mean_change_in_the_largest_principal_value_percent": 24}, "PBEsol": {"overlap_of_the_atoms'_spins": 0.95, "shells_with_the_same_sign_of_a": "4 of 4", "same_strongest_shell": true, "mean_change_in_the_largest_principal_value_percent": 29}}, "host_crystal": {"space_group": "P4_2/mnm", "primitive_cell_Å": ["0.0000 0.0000 2.9532", "4.5962 0.0000 0.0000", "0.0000 4.5962 0.0000"], "supercell_matrix": [[3, 0, 2], [-3, 2, 0], [-3, 0, 2]], "nearest_image_Å": 12.8}, "run_times": ["a rough start in PBEsol or PBEsol+U, an HSE06 relaxation, and the couplings in HSE06 and then in the three other methods, in VASP (143 atoms): 10,010 s on 16 vCPUs (AMD EPYC)."]}